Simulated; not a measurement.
{"material": "amorphous La₀.₇Al₀.₃O₁.₅ on Ge", "family": "amorphous insulators on silicon, germanium and other cubic channels", "design": {"channel": "Ge", "host": "La", "guest": "Al", "share": 0.3, "nitrogen": 0}, "what": "one periodic stack of amorphous La₀.₇Al₀.₃O₁.₅ and Ge(001), with two interfaces", "formula": "Al15La35Ge88O91", "method": "A stack is periodic, with two abrupt interfaces on Ge(001), and has no native oxide, interlayer, hydrogen or fixed charge. The insulator has just enough extra anions to take the electrons of the faces' cut bonds. The insulator was melted and quenched between the faces by the learned potential PET-MAD, with every mass set to 25 u, under restraints that keep the channel whole, its back bonds free of anions, the anions apart and the film unpolarised. Then r²SCAN relaxed it for up to about eight steps at one k-point, with the channel's inner planes held, and lined up the two sides by the potentials at their atoms. The insulator's edges are medians over 6 cells of the glass alone, which PET-MAD quenched and r²SCAN relaxed. They are from PBE0 with 1/ε∞ of exact exchange, in one snapshot of PET-MAD's zero-point and 300 K vibrations. The channel's edges are HSE06's at r²SCAN's lattice, with the valence edge raised as spin–orbit coupling raises r²SCAN's. The code is our DFT code, but for the channel's lattice and spin–orbit shift and the glass's ε∞, which are VASP's.", "check_against_measurements": {"summary": "This method failed its check, against internal photoemission from one group on 12 channels and photoemission from seven groups on silicon. Between channels, a change in the insulator's conduction edge over the channel's valence edge was 0.68 eV off (root mean square), where 0.5 was allowed and predicting no change gives 0.70. A change of insulator was 0.69 eV off for electrons, against 0.64, and 0.87 for holes, against 0.92. Without silica, both were about twice as far off as predicting no change. Against internal photoemission, the conduction edges of insulators other than silica lay 0.5 eV too low on silicon, on average, and 0.5 eV too high on germanium. Barriers for holes were 0.7 eV too high on average, and Al₂O₃'s and HfO₂'s on silicon 0.9 to 2.3 eV too high. Nine of the alloy channels weren't compared, SiGe among them. The channel's gap, which the barrier for electrons subtracts, is unchecked, as are the density, the permittivity and the bonds.", "properties": {}}, "caveats": ["The potential feels no long-range field, and it sets where the ions near the interface end up, and so the interface's dipole. Melting eight pairs again in r²SCAN moved their mean barriers by up to 0.7 eV, and the standard errors leave that out.", "A stack has a gap if r²SCAN gives it over 0.3 eV at its one k-point. The others are averaged in, and the mean is unsound if they are the majority.", "By our own rule, a cell is partly crystallised if its cations' strongest Bragg peak is over half a perfect crystal's. Glassy ones have 0.15 to 0.4 of it, and some lie between.", "The hybrid's gaps of these glasses can miss those of real films by about 2 eV either way. Silica's is 9.9 eV against a measured 8.9 (Afanas'ev and Stesmans, 2000)."], "against_photoemission": "This very pair wasn't compared. In the check's Hf₂La₂O₇ on Ge, the insulator's conduction edge over the channel's valence edge is 0.71 eV above one group's measured value, and the barrier for holes is 0.65 eV below what follows from that group's gap of the insulator. This design may miss by another amount.", "this_stack": {"electron_barrier_ev": 3.08, "hole_barrier_ev": 1.808, "r2scan_gap_at_one_k_point_ev": 0.872}, "mean_of_all_stacks": {"electron_barrier_ev": 2.825, "hole_barrier_ev": 2.063, "percent_with_a_gap": 90.0}, "partly_crystallised": false, "strongest_bragg_peak_of_the_cations": 0.255, "mean_atom_of_the_channel_faces": {"bonds_to_insulator_anions": 2.0, "bonds_to_insulator_cations": 0.0, "bonds_along_the_face": 0.0, "share_with_under_four_bonds": 0.0}, "largest_force_left_ev_angstrom": 0.46, "quench_ps": 14.1, "structure_from_learned_potential": {"lattice_angstrom": [[11.361, 0.0, 0.0], [0.0, 11.361, 0.0], [0.0, 0.0, 33.854]], "sites_fractional": [["Ge", 0.9861, 0.98, 0.4245], ["Ge", 0.2612, 0.2717, 0.4242], ["Ge", 0.9935, 0.472, 0.4176], ["Ge", 0.2654, 0.78, 0.4146], ["Ge", 0.4938, 0.993, 0.4204], ["Ge", 0.7651, 0.2762, 0.4197], ["Ge", 0.4817, 0.4775, 0.422], ["Ge", 0.7886, 0.7561, 0.4253], ["Ge", 0.1264, 0.3636, 0.3758], ["Ge", 0.3771, 0.132, 0.3799], ["Ge", 0.1219, 0.8859, 0.3752], ["Ge", 0.3742, 0.6217, 0.3804], ["Ge", 0.6268, 0.3822, 0.3769], ["Ge", 0.8736, 0.1212, 0.3824], ["Ge", 0.6354, 0.8668, 0.384], ["Ge", 0.8842, 0.6229, 0.3785], ["Ge", 0.9961, 0.2413, 0.3364], ["Ge", 0.2533, 0.0084, 0.3357], ["Ge", 0.0027, 0.751, 0.3356], ["Ge", 0.2488, 0.4998, 0.3366], ["Ge", 0.5018, 0.2522, 0.3364], ["Ge", 0.7487, 0.998, 0.3386], ["Ge", 0.5031, 0.7488, 0.3388], ["Ge", 0.7527, 0.5057, 0.3358], ["Ge", 0.125, 0.125, 0.2936], ["Ge", 0.375, 0.375, 0.2936], ["Ge", 0.125, 0.625, 0.2936], ["Ge", 0.375, 0.875, 0.2936], ["Ge", 0.625, 0.125, 0.2936], ["Ge", 0.875, 0.375, 0.2936], ["Ge", 0.625, 0.625, 0.2936], ["Ge", 0.875, 0.875, 0.2936], ["Ge", 0.0, 0.0, 0.2517], ["Ge", 0.25, 0.25, 0.2517], ["Ge", 0.0, 0.5, 0.2517], ["Ge", 0.25, 0.75, 0.2517], ["Ge", 0.5, 0.0, 0.2517], ["Ge", 0.75, 0.25, 0.2517], ["Ge", 0.5, 0.5, 0.2517], ["Ge", 0.75, 0.75, 0.2517], ["Ge", 0.125, 0.375, 0.2097], ["Ge", 0.375, 0.125, 0.2097], ["Ge", 0.125, 0.875, 0.2097], ["Ge", 0.375, 0.625, 0.2097], ["Ge", 0.625, 0.375, 0.2097], ["Ge", 0.875, 0.125, 0.2097], ["Ge", 0.625, 0.875, 0.2097], ["Ge", 0.875, 0.625, 0.2097], ["Ge", 0.0, 0.25, 0.1678], ["Ge", 0.25, 0.0, 0.1678], ["Ge", 0.0, 0.75, 0.1678], ["Ge", 0.25, 0.5, 0.1678], ["Ge", 0.5, 0.25, 0.1678], ["Ge", 0.75, 0.0, 0.1678], ["Ge", 0.5, 0.75, 0.1678], ["Ge", 0.75, 0.5, 0.1678], ["Ge", 0.125, 0.125, 0.1258], ["Ge", 0.375, 0.375, 0.1258], ["Ge", 0.125, 0.625, 0.1258], ["Ge", 0.375, 0.875, 0.1258], ["Ge", 0.625, 0.125, 0.1258], ["Ge", 0.875, 0.375, 0.1258], ["Ge", 0.625, 0.625, 0.1258], ["Ge", 0.875, 0.875, 0.1258], ["Ge", 0.008, 0.9893, 0.0824], ["Ge", 0.2482, 0.2567, 0.0841], ["Ge", 0.0018, 0.4982, 0.083], ["Ge", 0.2522, 0.7472, 0.0816], ["Ge", 0.5032, 0.9972, 0.086], ["Ge", 0.7605, 0.2437, 0.0838], ["Ge", 0.4989, 0.4974, 0.0838], ["Ge", 0.7509, 0.7541, 0.0838], ["Ge", 0.1227, 0.3743, 0.0391], ["Ge", 0.384, 0.1299, 0.048], ["Ge", 0.1304, 0.8667, 0.0355], ["Ge", 0.3704, 0.6149, 0.0397], ["Ge", 0.6359, 0.3769, 0.0456], ["Ge", 0.8815, 0.1086, 0.0412], ["Ge", 0.6245, 0.8789, 0.0425], ["Ge", 0.8824, 0.6331, 0.0432], ["Ge", 0.0191, 0.2201, 0.0005], ["Ge", 0.2596, 0.0202, 0.0037], ["Ge", 0.0128, 0.7234, 0.9927], ["Ge", 0.2295, 0.5119, 0.9943], ["Ge", 0.5375, 0.2263, 0.0074], ["Ge", 0.7402, 0.0047, 0.9972], ["Ge", 0.513, 0.7352, 0.0042], ["Ge", 0.7362, 0.5277, 0.0056], ["La", 0.1305, 0.6489, 0.5036], ["O", 0.0372, 0.5989, 0.7176], ["O", 0.7372, 0.8121, 0.8642], ["O", 0.6439, 0.4171, 0.6396], ["O", 0.9056, 0.4467, 0.773], ["O", 0.1156, 0.6104, 0.9768], ["O", 0.7957, 0.2204, 0.8823], ["O", 0.7372, 0.9291, 0.7217], ["La", 0.4028, 0.5179, 0.7766], ["O", 0.6624, 0.5198, 0.816], ["La", 0.7665, 0.9983, 0.6485], ["La", 0.3008, 0.8782, 0.7562], ["O", 0.2056, 0.972, 0.5367], ["La", 0.5338, 0.1226, 0.7672], ["O", 0.4862, 0.2221, 0.5434], ["La", 0.0169, 0.0221, 0.802], ["O", 0.8416, 0.4275, 0.6927], ["O", 0.2516, 0.165, 0.674], ["O", 0.7945, 0.6087, 0.6337], ["O", 0.541, 0.5597, 0.7263], ["O", 0.3264, 0.8808, 0.8957], ["O", 0.3879, 0.3313, 0.7374], ["La", 0.0909, 0.0267, 0.6618], ["La", 0.0919, 0.3556, 0.8005], ["O", 0.6435, 0.7875, 0.783], ["Al", 0.4843, 0.3311, 0.8572], ["O", 0.5567, 0.6483, 0.8854], ["La", 0.9748, 0.9807, 0.5413], ["O", 0.0224, 0.0175, 0.7328], ["O", 0.574, 0.4564, 0.5496], ["La", 0.3505, 0.6069, 0.8896], ["O", 0.8727, 0.3732, 0.607], ["Al", 0.8624, 0.6751, 0.5147], ["O", 0.4692, 0.7861, 0.9576], ["O", 0.2431, 0.7312, 0.5554], ["O", 0.372, 0.3745, 0.4413], ["O", 0.7072, 0.2545, 0.7489], ["O", 0.5547, 0.0134, 0.6231], ["O", 0.4651, 0.8793, 0.7187], ["O", 0.0879, 0.9037, 0.5993], ["Al", 0.2543, 0.5962, 0.5831], ["O", 0.7931, 0.575, 0.8818], ["O", 0.1693, 0.6914, 0.8859], ["O", 0.7901, 0.4871, 0.9593], ["O", 0.3744, 0.8889, 0.4286], ["O", 0.6572, 0.1384, 0.9853], ["O", 0.9235, 0.5314, 0.5172], ["O", 0.8901, 0.8657, 0.4414], ["La", 0.6444, 0.1196, 0.5121], ["O", 0.8827, 0.373, 0.442], ["La", 0.003, 0.5661, 0.897], ["Al", 0.4993, 0.877, 0.6075], ["O", 0.6323, 0.6396, 0.988], ["O", 0.3374, 0.0947, 0.7433], ["O", 0.2222, 0.8872, 0.6897], ["Al", 0.4332, 0.9155, 0.9303], ["O", 0.7381, 0.1583, 0.5898], ["O", 0.5541, 0.9499, 0.8997], ["Al", 0.7342, 0.9138, 0.7738], ["O", 0.6768, 0.2603, 0.462], ["La", 0.8209, 0.669, 0.8106], ["La", 0.3127, 0.7132, 0.6615], ["La", 0.3092, 0.066, 0.8519], ["O", 0.5419, 0.193, 0.677], ["O", 0.0879, 0.4902, 0.4586], ["La", 0.3086, 0.2439, 0.9405], ["La", 0.0124, 0.3414, 0.5092], ["Al", 0.1597, 0.7328, 0.8282], ["O", 0.9552, 0.7508, 0.945], ["O", 0.9878, 0.1849, 0.5583], ["O", 0.8135, 0.2997, 0.5275], ["O", 0.9238, 0.207, 0.7976], ["O", 0.3954, 0.4534, 0.8466], ["La", 0.7553, 0.3218, 0.8111], ["La", 0.2598, 0.0154, 0.4786], ["La", 0.6215, 0.7382, 0.7122], ["La", 0.9562, 0.7278, 0.6125], ["O", 0.3274, 0.7019, 0.8244], ["O", 0.2281, 0.4922, 0.5437], ["Al", 0.7179, 0.8446, 0.5546], ["O", 0.7828, 0.6706, 0.4691], ["O", 0.0534, 0.3929, 0.8707], ["La", 0.5261, 0.8223, 0.8388], ["Al", 0.1602, 0.6202, 0.7475], ["O", 0.9555, 0.0051, 0.8748], ["Al", 0.6469, 0.5336, 0.8669], ["O", 0.9333, 0.8643, 0.6626], ["O", 0.5279, 0.7655, 0.6443], ["O", 0.684, 0.0234, 0.8064], ["O", 0.7704, 0.9406, 0.9518], ["O", 0.0127, 0.6616, 0.836], ["La", 0.0135, 0.201, 0.8882], ["La", 0.5662, 0.2392, 0.6088], ["La", 0.7149, 0.4596, 0.501], ["O", 0.9522, 0.2557, 0.9556], ["La", 0.405, 0.0307, 0.6746], ["O", 0.1846, 0.1, 0.9082], ["O", 0.5463, 0.2588, 0.8165], ["O", 0.2005, 0.5129, 0.7813], ["O", 0.5004, 0.2924, 0.9624], ["La", 0.7193, 0.3068, 0.9356], ["O", 0.404, 0.2262, 0.884], ["O", 0.126, 0.2685, 0.7383], ["O", 0.8157, 0.658, 0.7366], ["O", 0.4903, 0.0466, 0.4695], ["O", 0.0453, 0.028, 0.4698], ["O", 0.3432, 0.893, 0.6103], ["La", 0.7257, 0.7371, 0.9247], ["Al", 0.8999, 0.5287, 0.728], ["La", 0.1132, 0.891, 0.9035], ["O", 0.1501, 0.1665, 0.8287], ["O", 0.4298, 0.9704, 0.8063], ["O", 0.1569, 0.8935, 0.8365], ["O", 0.9083, 0.128, 0.6647], ["O", 0.5697, 0.8255, 0.5661], ["O", 0.3641, 0.0207, 0.9636], ["O", 0.213, 0.2301, 0.4723], ["Al", 0.271, 0.228, 0.7232], ["O", 0.6051, 0.3935, 0.885], ["Al", 0.856, 0.2525, 0.5769], ["O", 0.876, 0.8679, 0.7881], ["La", 0.7452, 0.0154, 0.8751], ["La", 0.4061, 0.3909, 0.5184], ["Al", 0.8008, 0.4551, 0.6423], ["La", 0.5918, 0.3725, 0.7064], ["La", 0.5964, 0.6075, 0.5985], ["O", 0.157, 0.1382, 0.9889], ["O", 0.2779, 0.4588, 0.9482], ["O", 0.7482, 0.6895, 0.5484], ["La", 0.9201, 0.2279, 0.7238], ["O", 0.5301, 0.5086, 0.4701], ["O", 0.7576, 0.9539, 0.5201], ["O", 0.39, 0.5803, 0.607], ["O", 0.1546, 0.6376, 0.6213], ["Al", 0.2255, 0.8735, 0.5762], ["O", 0.8194, 0.885, 0.5923], ["O", 0.9772, 0.7664, 0.5297], ["O", 0.2012, 0.7877, 0.4619], ["O", 0.1301, 0.7534, 0.7739], ["La", 0.9625, 0.8134, 0.7258], ["O", 0.2983, 0.6569, 0.727]]}, "structure_after_r2scan": {"lattice_angstrom": [[11.361, 0.0, 0.0], [0.0, 11.361, 0.0], [0.0, 0.0, 33.854]], "sites_fractional": [["Ge", 0.9877, 0.9772, 0.4215], ["Ge", 0.2605, 0.2712, 0.4221], ["Ge", 0.9915, 0.4691, 0.4159], ["Ge", 0.2661, 0.7797, 0.4115], ["Ge", 0.4907, 0.9935, 0.4176], ["Ge", 0.7646, 0.2736, 0.4162], ["Ge", 0.4789, 0.4757, 0.4216], ["Ge", 0.7865, 0.7561, 0.4207], ["Ge", 0.1259, 0.3643, 0.3745], ["Ge", 0.3782, 0.1341, 0.3783], ["Ge", 0.1226, 0.8834, 0.373], ["Ge", 0.3761, 0.6211, 0.3797], ["Ge", 0.6247, 0.3818, 0.376], ["Ge", 0.8757, 0.1202, 0.3808], ["Ge", 0.6334, 0.8686, 0.3824], ["Ge", 0.8852, 0.6214, 0.3768], ["Ge", 0.9968, 0.2418, 0.3351], ["Ge", 0.2544, 0.0087, 0.3348], ["Ge", 0.0016, 0.7501, 0.3341], ["Ge", 0.2494, 0.5, 0.3358], ["Ge", 0.502, 0.2532, 0.3349], ["Ge", 0.7492, 0.9981, 0.3373], ["Ge", 0.5026, 0.7489, 0.3376], ["Ge", 0.7519, 0.5047, 0.3349], ["Ge", 0.125, 0.125, 0.2936], ["Ge", 0.375, 0.375, 0.2936], ["Ge", 0.125, 0.625, 0.2936], ["Ge", 0.375, 0.875, 0.2936], ["Ge", 0.625, 0.125, 0.2936], ["Ge", 0.875, 0.375, 0.2936], ["Ge", 0.625, 0.625, 0.2936], ["Ge", 0.875, 0.875, 0.2936], ["Ge", 0.0, 0.0, 0.2517], ["Ge", 0.25, 0.25, 0.2517], ["Ge", 0.0, 0.5, 0.2517], ["Ge", 0.25, 0.75, 0.2517], ["Ge", 0.5, 0.0, 0.2517], ["Ge", 0.75, 0.25, 0.2517], ["Ge", 0.5, 0.5, 0.2517], ["Ge", 0.75, 0.75, 0.2517], ["Ge", 0.125, 0.375, 0.2097], ["Ge", 0.375, 0.125, 0.2097], ["Ge", 0.125, 0.875, 0.2097], ["Ge", 0.375, 0.625, 0.2097], ["Ge", 0.625, 0.375, 0.2097], ["Ge", 0.875, 0.125, 0.2097], ["Ge", 0.625, 0.875, 0.2097], ["Ge", 0.875, 0.625, 0.2097], ["Ge", 0.0, 0.25, 0.1678], ["Ge", 0.25, 0.0, 0.1678], ["Ge", 0.0, 0.75, 0.1678], ["Ge", 0.25, 0.5, 0.1678], ["Ge", 0.5, 0.25, 0.1678], ["Ge", 0.75, 0.0, 0.1678], ["Ge", 0.5, 0.75, 0.1678], ["Ge", 0.75, 0.5, 0.1678], ["Ge", 0.125, 0.125, 0.1258], ["Ge", 0.375, 0.375, 0.1258], ["Ge", 0.125, 0.625, 0.1258], ["Ge", 0.375, 0.875, 0.1258], ["Ge", 0.625, 0.125, 0.1258], ["Ge", 0.875, 0.375, 0.1258], ["Ge", 0.625, 0.625, 0.1258], ["Ge", 0.875, 0.875, 0.1258], ["Ge", 0.9999, 0.9956, 0.0817], ["Ge", 0.2482, 0.2557, 0.0851], ["Ge", 0.9988, 0.5006, 0.0842], ["Ge", 0.2475, 0.7494, 0.0821], ["Ge", 0.5041, 0.9956, 0.0869], ["Ge", 0.754, 0.2475, 0.083], ["Ge", 0.4954, 0.5, 0.0839], ["Ge", 0.7498, 0.7543, 0.0842], ["Ge", 0.1207, 0.3759, 0.0418], ["Ge", 0.3768, 0.1212, 0.0498], ["Ge", 0.1189, 0.8654, 0.0369], ["Ge", 0.3631, 0.6152, 0.0399], ["Ge", 0.624, 0.3755, 0.0443], ["Ge", 0.8688, 0.1131, 0.0385], ["Ge", 0.623, 0.8777, 0.0421], ["Ge", 0.8724, 0.6265, 0.0435], ["Ge", 0.0176, 0.2269, 0.003], ["Ge", 0.2492, 0.0145, 0.0063], ["Ge", 0.9993, 0.7225, 0.995], ["Ge", 0.217, 0.5148, 0.9952], ["Ge", 0.5134, 0.2265, 0.0082], ["Ge", 0.7198, 0.0119, 0.9941], ["Ge", 0.509, 0.732, 0.0056], ["Ge", 0.7289, 0.5224, 0.0037], ["La", 0.1137, 0.6553, 0.4998], ["O", 0.9839, 0.6023, 0.7165], ["O", 0.6871, 0.818, 0.8593], ["O", 0.6168, 0.4239, 0.6368], ["O", 0.8568, 0.4402, 0.7706], ["O", 0.1092, 0.6193, 0.9788], ["O", 0.745, 0.2251, 0.8841], ["O", 0.7001, 0.9245, 0.7177], ["La", 0.3475, 0.5191, 0.7745], ["O", 0.6101, 0.5242, 0.8151], ["La", 0.7396, 0.9859, 0.6451], ["La", 0.2377, 0.8886, 0.7505], ["O", 0.1929, 0.9638, 0.5347], ["La", 0.4717, 0.1371, 0.7668], ["O", 0.4704, 0.2279, 0.542], ["La", 0.9743, 0.0219, 0.8006], ["O", 0.8006, 0.4288, 0.6914], ["O", 0.2074, 0.1684, 0.6702], ["O", 0.7804, 0.602, 0.6271], ["O", 0.4761, 0.5663, 0.7204], ["O", 0.2834, 0.8539, 0.9016], ["O", 0.3374, 0.3303, 0.736], ["La", 0.0565, 0.0248, 0.6611], ["La", 0.0408, 0.3536, 0.7995], ["O", 0.5908, 0.7978, 0.7798], ["Al", 0.4234, 0.3379, 0.8568], ["O", 0.5004, 0.6585, 0.8822], ["La", 0.9628, 0.9816, 0.5395], ["O", 0.0244, 0.9826, 0.7344], ["O", 0.5859, 0.4483, 0.547], ["La", 0.2946, 0.6143, 0.8885], ["O", 0.8472, 0.3572, 0.609], ["Al", 0.8479, 0.6795, 0.5108], ["O", 0.4678, 0.7928, 0.9596], ["O", 0.2212, 0.7222, 0.5538], ["O", 0.3668, 0.3761, 0.4391], ["O", 0.6491, 0.2666, 0.7472], ["O", 0.5351, 0.0077, 0.6237], ["O", 0.4158, 0.8773, 0.7131], ["O", 0.0696, 0.8985, 0.5969], ["Al", 0.2318, 0.5838, 0.5796], ["O", 0.7315, 0.58, 0.884], ["O", 0.1107, 0.6883, 0.8834], ["O", 0.7822, 0.4665, 0.9594], ["O", 0.3674, 0.8954, 0.4234], ["O", 0.6323, 0.1434, 0.9843], ["O", 0.9133, 0.538, 0.5137], ["O", 0.8915, 0.8617, 0.4361], ["La", 0.6362, 0.122, 0.5109], ["O", 0.8742, 0.3769, 0.4367], ["La", 0.9431, 0.5644, 0.8961], ["Al", 0.4814, 0.8727, 0.6056], ["O", 0.623, 0.6335, 0.9863], ["O", 0.2899, 0.0955, 0.7377], ["O", 0.196, 0.8866, 0.6808], ["Al", 0.3982, 0.9059, 0.9304], ["O", 0.7238, 0.1485, 0.5823], ["O", 0.5086, 0.9441, 0.8962], ["Al", 0.6835, 0.9222, 0.7701], ["O", 0.6807, 0.2522, 0.4587], ["La", 0.7652, 0.6777, 0.8102], ["La", 0.2897, 0.7145, 0.6626], ["La", 0.2583, 0.0626, 0.8544], ["O", 0.4927, 0.2094, 0.6697], ["O", 0.0828, 0.4871, 0.457], ["La", 0.2597, 0.2452, 0.9422], ["La", 0.0229, 0.3526, 0.5159], ["Al", 0.1051, 0.7333, 0.8276], ["O", 0.9335, 0.754, 0.9494], ["O", 0.9808, 0.1815, 0.5601], ["O", 0.8184, 0.3028, 0.5258], ["O", 0.8709, 0.203, 0.7941], ["O", 0.3341, 0.4566, 0.8444], ["La", 0.704, 0.3252, 0.8089], ["La", 0.2583, 0.0143, 0.4787], ["La", 0.5727, 0.7417, 0.7107], ["La", 0.9416, 0.7254, 0.6104], ["O", 0.2733, 0.7033, 0.8228], ["O", 0.1797, 0.4838, 0.5412], ["Al", 0.7038, 0.8466, 0.5505], ["O", 0.7744, 0.6715, 0.464], ["O", 0.9849, 0.3941, 0.8673], ["La", 0.4671, 0.8245, 0.8338], ["Al", 0.1067, 0.6229, 0.7465], ["O", 0.9046, 0.0085, 0.8734], ["Al", 0.5892, 0.5412, 0.8656], ["O", 0.9063, 0.8576, 0.6604], ["O", 0.5054, 0.7533, 0.6397], ["O", 0.6301, 0.0342, 0.8009], ["O", 0.7372, 0.9506, 0.9478], ["O", 0.9537, 0.663, 0.8349], ["La", 0.9687, 0.2008, 0.8894], ["La", 0.5569, 0.2423, 0.6058], ["La", 0.7182, 0.4542, 0.4964], ["O", 0.996, 0.275, 0.9551], ["La", 0.3686, 0.0372, 0.6692], ["O", 0.1371, 0.0877, 0.9108], ["O", 0.4921, 0.2663, 0.8175], ["O", 0.1468, 0.5097, 0.7777], ["O", 0.4578, 0.2875, 0.9648], ["La", 0.6577, 0.3214, 0.9325], ["O", 0.3475, 0.2314, 0.8844], ["O", 0.0753, 0.2616, 0.7363], ["O", 0.76, 0.6533, 0.737], ["O", 0.489, 0.0426, 0.4666], ["O", 0.0442, 0.0223, 0.4668], ["O", 0.3267, 0.8877, 0.6071], ["La", 0.6619, 0.7567, 0.9206], ["Al", 0.8499, 0.5299, 0.7278], ["La", 0.0616, 0.887, 0.9047], ["O", 0.102, 0.1696, 0.8314], ["O", 0.3683, 0.9772, 0.8045], ["O", 0.1089, 0.8939, 0.8375], ["O", 0.8682, 0.1198, 0.6683], ["O", 0.5567, 0.8314, 0.5638], ["O", 0.3382, 0.0148, 0.9632], ["O", 0.2083, 0.2217, 0.4679], ["Al", 0.221, 0.2287, 0.7194], ["O", 0.541, 0.4046, 0.8849], ["Al", 0.8439, 0.2458, 0.5748], ["O", 0.8236, 0.8797, 0.7868], ["La", 0.6989, 0.0226, 0.8681], ["La", 0.4035, 0.4097, 0.5249], ["Al", 0.7741, 0.4521, 0.64], ["La", 0.5407, 0.3817, 0.7018], ["La", 0.5865, 0.6072, 0.5928], ["O", 0.1493, 0.1344, 0.9957], ["O", 0.2578, 0.4616, 0.9487], ["O", 0.7314, 0.6921, 0.543], ["La", 0.8665, 0.2412, 0.7218], ["O", 0.5262, 0.51, 0.469], ["O", 0.7441, 0.9538, 0.5153], ["O", 0.38, 0.5427, 0.5865], ["O", 0.149, 0.6269, 0.6212], ["Al", 0.2074, 0.866, 0.5747], ["O", 0.8067, 0.8826, 0.5879], ["O", 0.9622, 0.7715, 0.5249], ["O", 0.2051, 0.7837, 0.4587], ["O", 0.0748, 0.7521, 0.7741], ["La", 0.9102, 0.8109, 0.7253], ["O", 0.2419, 0.6652, 0.7261]]}, "definitions": "The barrier for holes is the channel's valence edge less the insulator's, and that for electrons is the insulator's conduction edge less the channel's. By our own rule, the glass's valence edge passes over one filled level for every 20 anions, which in oxides usually puts it 0.2 to 0.7 eV under the highest, and with nitrogen can put it further. Its conduction edge passes over up to as many empty levels that are spread over fewer than ten atoms.", "run_times": ["r²SCAN and HSE06 on the channel's crystal in our DFT code (8 atoms): 44 s on 16 vCPUs (Intel Xeon).", "melt, quench and vibrations of the glass with PET-MAD, 6 runs (100 atoms): 1,392 to 1,941 s each on 4 vCPUs (AMD EPYC).", "r²SCAN relaxation of the glass in our DFT code, 6 runs (100 atoms): 110 to 1,092 s each on 16 vCPUs (AMD EPYC, Intel Xeon).", "levels of the glass in our DFT code, once with HSE06 and twice with dielectric-dependent PBE0, 6 runs (100 atoms): 223 to 820 s each on 16 vCPUs (AMD EPYC, Intel Xeon).", "melt and quench of the insulator on the channel with PET-MAD, 10 runs (229 atoms): 606 to 1,008 s each on 16 vCPUs (AMD EPYC, Intel Xeon).", "r²SCAN relaxation of the stack in our DFT code, 10 runs (229 atoms): 385 to 1,187 s each on 16 vCPUs (Intel Xeon)."]}